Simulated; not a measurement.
{"formula": "SrPt2SnGe", "space_group": "P4/nmm", "property": "Mössbauer parameters", "of": {"nucleus": "119Sn"}, "method": {"name": "r²SCAN", "program": "dft", "known_error": "In our tests its isomer shifts missed 27 measured ones by 0.12 mm/s on average, and its splittings were typically a quarter off, and too large for tin(II)."}, "notes": ["The parameters are for atoms at rest. Velocities are for the γ ray of 23.87 keV. The splitting has the sign of eQVzz, for the excited level's tabulated quadrupole moment Q of −132 mb (Stone, IAEA, INDC(NDS)-0833, 2021).", "The isomer shift is against CaSnO₃ or SnO₂, from the density at the nucleus by a straight line that is fitted to the measured shifts of 27 sites. How well it ranks similar crystals hasn't been tested.", "Spin–orbit coupling is left out, which can move the gradients at and beside Pt and Sn. In our tests it moved some heavy elements' by next to nothing, and Bi's in Bi₂Se₃ by over half."], "values": {"sites": {"Sn": {"isomer_shift_mm_per_s": 1.71, "quadrupole_splitting_mm_per_s": 1.02, "Vzz_1e21_V_per_m2": -12.3, "asymmetry": 0, "Vzz_axis": "along c"}}}, "structure": {"origin_choice": 2, "cell": {"a": 4.52, "c": 10.395}, "sites": [["Sr", "2c", 0.25, 0.25, 0.2368], ["Pt", "2a", 0.75, 0.25, 0], ["Pt", "2c", 0.25, 0.25, 0.646], ["Sn", "2b", 0.75, 0.25, 0.5], ["Ge", "2c", 0.25, 0.25, 0.8853]], "relaxed_in": "r²SCAN", "starting_structure": "a guess, made by putting other elements into another crystal's structure, and relaxing or resizing it with learned potentials"}, "ground_state": {"method": "r²SCAN", "program": "dft", "energy_above_hull_meV_per_atom": 5, "magnetic_order": "none"}, "notes_on_the_results": {"notes": ["By Löwdin's projections, Sn's valence shell holds 1.35 s and 2.71 p electrons, of which the p orbital along the axis of Vzz holds 1.04 electrons, and the two across it 0.84 each on average. These counts move charge from anions to cations, so they compare only between sites with like neighbours, and to about 0.03 electron. In our tests an imbalance of under 0.2 electron followed the gradient poorly. In a few test crystals an s electron was worth about +3.6 mm/s of shift, and a p electron −0.4."]}, "run_times": {"this_property": ["r²SCAN single point with electric field gradients (10 atoms, 1,960 k-points): 21 s on 16 vCPUs (AMD EPYC).", "r²SCAN single point with electric field gradients (10 atoms, 864 k-points): 37 s on 4 vCPUs (AMD EPYC).", "r²SCAN single point (10 atoms, 432 k-points): 35 s on 4 vCPUs (AMD EPYC).", "Together these used 10 vCPU-minutes."]}}